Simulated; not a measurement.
{"formula": "Tl3BS3", "space_group": "P2_1/m", "property": "point defect", "of": {"defect": "S on B's site"}, "method": {"name": "HSE06 supercell at one k-point, with the atoms held where r²SCAN left them after a search in PBEsol, and corrected for its size", "program": "VASP 6.6.1, with our DFT code for the band gap and the permittivities, and pydefect 0.10.1 for the correction"}, "notes": ["Charges from +3 to −1 were calculated, in a supercell of 56 atoms whose images lie 11.9 Å apart. There, at one mean-value k-point, away from Γ, VASP relaxed 17 defect structures with PBEsol, and then, with r²SCAN, the best at each charge that the defect held. A relaxation stops, often at its first step in the second functional, once it is predicted to gain under 4 meV more in the first or 8 meV in the second, and that gain is counted. One that runs out of steps may have up to 50 meV left. The size correction (after Kumagai and Oba) uses a static permittivity of 22 to 26 by axis.", "Only the nearest neighbours are listed, so longer bonds may be left out.", "The remaining notes are on the crystal's structure and ground state.", "The gap in r²SCAN is typically 20 to 30% too narrow, by our tests.", "With spin–orbit coupling a gap in r²SCAN is usually too narrow, so it needn't be nearer the real one than the gap without."], "structure": {"cell": {"a": 5.581, "b": 9.807, "c": 6.716, "beta": 97.71}, "sites": [["Tl", "2e", 0.1675, 0.25, 0.0168], ["Tl", "4f", 0.2772, 0.5517, 0.6728], ["B", "2e", 0.6102, 0.25, 0.7393], ["S", "2e", 0.3252, 0.25, 0.5713], ["S", "4f", 0.2497, 0.5881, 0.178]], "relaxed_in": "r²SCAN", "starting_structure": "a measured one from the Crystallography Open Database"}, "values": {"host_band_gap_eV": 1.76, "stable_charges": [1, -1], "transition_levels": [{"charges": "+1/-1", "above_valence_band_eV": 1.01, "below_conduction_band_eV": 0.75}]}, "ground_state": {"method": "r²SCAN", "program": "our DFT code", "energy_above_hull_meV_per_atom": 0, "magnetic_order": "none"}, "notes_on_the_results": {"notes": ["VASP then ran HSE06 on three of the defect's structures and on the perfect cell, with the atoms held. Those are the states that were stable in r²SCAN or might become so, and the hybrid hasn't tested any other charge. The valence-band top is the perfect cell's highest level, moved by r²SCAN's step from its k-point to the true top, and the gap of 1.8 eV is HSE06's by our DFT code. These values leave out spin–orbit coupling, which narrows the ground state's gap by 0.13 eV.", "As the Fermi level rises through the gap, the defect's charge goes from +1 to −1. (+1/−1) lies 1.01 eV above the valence-band top and 0.75 eV below the conduction-band bottom. It takes more than one electron at once (negative U), and there the charge 0 lies 0.28 eV higher.", "Counting from the valence-band top, the study from r²SCAN's energies, in the same gap, has (+1/−1) at 0.91 eV.", "At a charge of +1, it has 3 S at 2.04 Å, where B had 3 S at 1.82 Å, and lies 0.6 Å off the site. At a charge of −1, it has 2 S at 2.07 Å, where B had 3 S at 1.82 Å (of which 1 S is now 3.01 Å away), and lies 0.5 Å off the site, and 2 S atoms have moved 0.9 to 1.0 Å away from the defect's site."], "on_the_method": {"known_error": "This sort of defect wasn't checked systematically, but donors' levels deeper than 0.1 eV were 0.3 eV from measured ones on average, and anion vacancies' 0.5 eV."}}, "run_times": {"this_property": ["Our DFT code, r²SCAN single point (14 atoms, 36 k-points): 4 s on 4 vCPUs (AMD EPYC).", "Our DFT code, r²SCAN single point (14 atoms, 120 k-points): 9 s on 16 vCPUs (Intel Xeon).", "Our DFT code, HSE06 single point with band energies (14 atoms, 32 k-points, bands at 6 k-points): 3.9 min on 16 vCPUs (Intel Xeon).", "Our DFT code, r²SCAN single point with band energies (14 atoms, 72 k-points, bands at 4 k-points): 10 s on 4 vCPUs (AMD EPYC).", "Our DFT code, r²SCAN DFPT Γ-point phonons, permittivity and Born charges with their ground state (14 atoms, 40 k-points, further k-points of its own for the field's response): 85 s on 16 vCPUs (AMD EPYC).", "Our DFT code, r²SCAN DFPT Γ-point phonons with their ground state (14 atoms, 168 k-points): 70 s on 16 vCPUs (AMD EPYC).", "pydefect, finite-size charge corrections, 19 runs: 1 to 3 s each on 4 vCPUs (AMD EPYC), summing to 40 s.", "Its runs, timed or not, include those on the perfect crystal, and the semilocal search for the defect's structures."]}}